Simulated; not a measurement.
{"formula": "Cu2CdSnTe3Se", "space_group": "Cm", "property": "lattice thermal conductivity", "of": {"temperature_K": 600}, "method": {"name": "the phonons' Boltzmann equation with three-phonon, four-phonon and isotope scattering, and wave-like tunnelling between branches, on forces from r²SCAN+rVV10", "program": "The DFT code, phono3py 4.13 and FourPhonon 1.3, with our own scripts for the force constants", "known_error": "In our tests near 300 K, some in PBEsol, crystals that were too anharmonic for this method or had imaginary modes came out at 0.3 to 4 times the measured value."}, "notes": ["Te and Se are ordered here on sites with like surroundings, over which a real sample may mix them at random. The conductivity is the ordered model's. Scattering by disorder is left out, so the disordered alloy's may be several times lower, above all where it mixes unlike masses.", "An element's sites are numbered in the order in which the structure lists them.", "Wavevectors q are in the reciprocal axes of the conventional cell. After ≡ comes the shortest equivalent one.", "The values leave out spin–orbit coupling.", "The remaining notes are on the crystal's structure and ground state.", "r²SCAN+rVV10 puts Cu's and Ag's filled d levels too high, so such a compound's gap is typically 0.6 to 1.1 eV too narrow, and can close.", "With spin–orbit coupling a gap in r²SCAN+rVV10 is usually too narrow, so it needn't be nearer the real one than the gap without."], "caution": "Some of these results are doubtful; see the notes after them.", "structure": {"cell": {"a": 8.645, "b": 8.661, "c": 7.406, "beta": 125.35}, "sites": [["Cu", "4b", 0, 0.2374, 0], ["Cd", "2a", 0.4826, 0, 0.478], ["Sn", "2a", 0.0055, 0, 0.483], ["Te", "2a", 0.6099, 0, 0.2022], ["Te", "4b", 0.1379, 0.2489, 0.7732], ["Se", "2a", 0.1045, 0, 0.2104]], "relaxed_in": "r²SCAN+rVV10", "starting_structure": "a calculated one from the Open Quantum Materials Database"}, "values": {"conductivity_W_per_m_K": null}, "ground_state": {"method": "r²SCAN+rVV10", "program": "dft", "energy_above_hull_meV_per_atom": 25, "magnetic_order": "none"}, "notes_on_the_results": {"notes": ["The conductivity isn't settled, since in displacements as large as thermal motion's at 600 K the cubic forces are 32.8% of the harmonic ones, and we trust force constants of the lattice at rest only up to 30%. Its phonons' widths are on average 6.2% of their frequencies. The fitted force constants give no imaginary phonon.", "The solution itself came to 1.88 W/(m K), as a mean over directions. That and the figures below may be far off, and count as no values. In our tests, crystals that were too anharmonic mostly came out at 0.4 to 0.9 times their measured conductivities, but CuI at 4 times. The force constants were fitted to the forces in 178 randomly displaced supercells, without the long-range forces of Born charges, for which the crystal's gap in r²SCAN+rVV10 is too narrow.", "By direction, the solution came to 2.01 W/(m K) along a, 1.97 along b and 1.75 along c, and its principal values are 1.65, 1.97 and 2.01. The lowest lies 3° from the normal to a and b.", "The heat capacity is 1.45 MJ/(m³ K). In displacements as large as classical thermal motion's, the cubic forces are 33% of the harmonic ones. The strongest bonds set that figure, which says little of a loosely held atom. Over all the modes, most of which carry little heat, the phonons' widths are on average 6.2% of their frequencies, and would be 3.4% without four-phonon scattering. Four-phonon collisions make 27% of the scattering of those that carry the heat.", "Half of the heat is carried by phonons below 26 cm⁻¹, and nine tenths below 69, in a spectrum that reaches 213 and whose widest gap runs from 192 to 206. Half is carried by free paths of over 43 nm, in modes that hold 0.60% of the heat capacity. Half is carried by phonons that are faster than 1.8 km/s, and half by those that live longer than 23 ps. These medians follow whichever modes still carry the heat, so more scattering can raise them.", "By frequency, 34% of the heat is carried below 20 cm⁻¹, and from there, in steps of 10 cm⁻¹, the shares are 25, 17, 6, 6, 3, 4 and 2%, with 4% above 90. By branch, counted from the lowest at each wavevector, the first 6 carry 29, 28, 21, 2, 3 and 3%, and the other 18 together 14%.", "These are the 8 modes with the largest shares of the heat on this mesh of 1,458 wavevectors, each with its number of equivalent wavevectors, its frequency, speed and lifetime, and their joint share: branch 3 at q = (0, 1/9, 0), ×2, 16 cm⁻¹, 3.8 km/s, 78 ps, 2.4%; branch 3 at q = (1/9, 0, 0), ×2, 20 cm⁻¹, 3.8 km/s, 57 ps, 2.3%; branch 3 at q = (0, 0, 1/9), ×2, 21 cm⁻¹, 3.4 km/s, 65 ps, 2.1%; branch 3 at q = (1/9, 0, −1/9), ×2, 20 cm⁻¹, 3.8 km/s, 51 ps, 2.1%; branch 3 at q = (1/9, 1/9, 0), ×4, 24 cm⁻¹, 3.5 km/s, 36 ps, 2.0%; branch 1 at q = (1/9, 1/9, 0), ×4, 11 cm⁻¹, 1.9 km/s, 120 ps, 2.0%; branch 1 at q = (1/9, 1/9, −1/9), ×4, 11 cm⁻¹, 1.9 km/s, 120 ps, 1.9%; branch 3 at q = (1/9, 1/9, −1/9), ×4, 24 cm⁻¹, 3.5 km/s, 34 ps, 1.9%. The modes nearest Γ also stand for the longer waves that the mesh misses, so their shares, and those of the lowest frequencies, depend on the mesh. The four-phonon rates are sampled at random, so the lifetime and share of a mode that is scattered mostly that way can be far off.", "It would be 38% higher without four-phonon scattering, the same with one isotope of each element, and 1% lower by relaxation times, which treat every collision as resisting the flow. Tunnelling between modes gives 7% of it, or 0.13 W/(m K), which is left out of the shares of the heat above. Our own correction for the longest sound waves, which phono3py's mesh samples poorly, gives 13% of the conductivity. In grains of 100 nm, whose walls scatter every phonon, it is 1.23 W/(m K), or 65% as much. That includes 0.13 W/(m K) of tunnelling, which was calculated again with the walls' scattering added to the modes' widths. Of the heat in those grains, tunnelling aside, half is carried below 34 cm⁻¹ and nine tenths below 80, and the lowest three branches carry 66%. With tunnelling, the conductivity within such a grain is 1.36 W/(m K) along a, 1.32 along b and 1.12 along c. Tunnelling isn't calculated again for the mean values without four-phonon scattering and with one isotope of each element, but is held at 0.13 W/(m K).", "By the fitted force constants, the lowest optical mode at Γ is 42 cm⁻¹, moving the atoms mostly along b, with 36% of its kinetic energy on Te (18% on Te2 and 18% on Te1), 27% on Cu and 24% on Cd; and the lowest mode of the waves that double the cell, at the zone-boundary point q = (1, 0, 0) ≡ (0, 1, 0), is 33 cm⁻¹, moving the atoms mostly along b, with 47% of its kinetic energy on Te (46% on Te2), 30% on Cd and 21% on Sn. Under 40 cm⁻¹ the fit can be off by tens of cm⁻¹, and can hide a weak instability. A mode can be low because its atoms are heavy, so these shares needn't show which atom is held most loosely.", "At 600 K its phonons are strongly damped. Heat then also shifts their frequencies, which is left out, and can change the value by a third or more.", "A separate calculation of its harmonic spectrum, by frozen waves, found no imaginary mode at its own wavevectors."]}, "run_times": {"this_property": ["Drawing of randomly displaced supercells: 1 s on 4 vCPUs (AMD EPYC).", "r²SCAN+rVV10 single point, 182 runs: from 15 s (32 atoms, 16 k-points) to 80 s (40 atoms, 60 k-points) on 16 vCPUs (AMD EPYC), summing to 87 min.", "phono3py and FourPhonon, phonon Boltzmann transport with three-phonon scattering and randomly sampled four-phonon processes, after a fit of force constants to given forces (8 atoms, 1,458 three-phonon q-points): 5.2 min on 16 vCPUs (AMD EPYC).", "Together these used 25 vCPU-hours."]}}